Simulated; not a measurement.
{"formula": "La2RhIrGe4", "space_group": "Amm2", "property": "electric field gradients and quadrupole couplings", "method": {"name": "r²SCAN", "program": "dft", "known_error": "These runs use's own PAW data, which differ from the ground state's."}, "notes": ["The gradients are for atoms at rest. Vzz is the tensor's principal value of largest size. A coupling is the size of eQVzz/h, for the isotope's tabulated quadrupole moment Q (Stone, IAEA, INDC(NDS)-0833, 2021). A site's number counts its element's sites in the structure's order.", "Spin–orbit coupling is left out, which can move the gradients at and beside Ir. In our tests it moved some heavy elements' by next to nothing, and Bi's in Bi₂Se₃ by over half."], "caution": "Some of these results are doubtful; see the notes after them.", "structure": {"cell": {"a": 4.375, "b": 4.405, "c": 17.252}, "sites": [["La", "2a", 0, 0, 0], ["La", "2b", 0.5, 0, 0.2175], ["Rh", "2a", 0, 0, 0.7895], ["Ir", "2b", 0.5, 0, 0.4284], ["Ge", "2a", 0, 0, 0.3584], ["Ge", "2a", 0, 0, 0.6497], ["Ge", "2b", 0.5, 0, 0.5679], ["Ge", "2b", 0.5, 0, 0.858]], "relaxed_in": "r²SCAN", "starting_structure": "a calculated one from the Open Quantum Materials Database"}, "values": {"sites": {"La1": {"Vzz_1e21_V_per_m2": 4.09, "asymmetry": 0.23, "isotope": "139La", "quadrupole_coupling_size_MHz": 20.4, "highest_NQR_line_MHz": 4.34}, "La2": {"Vzz_1e21_V_per_m2": 2.85, "asymmetry": 0.49, "isotope": "139La", "quadrupole_coupling_size_MHz": 14.2, "highest_NQR_line_MHz": 2.97}, "Rh": {"Vzz_1e21_V_per_m2": -2.57, "asymmetry": 0.38}, "Ir": {"Vzz_1e21_V_per_m2": 3.81, "asymmetry": 0.94, "Vzz_axis": "along b", "isotope": "191Ir", "quadrupole_coupling_size_MHz": 75.2, "highest_NQR_line_MHz": 42.8}, "Ge1": {"Vzz_1e21_V_per_m2": -5.31, "asymmetry": 0.75, "isotope": "73Ge", "quadrupole_coupling_size_MHz": 25.1, "highest_NQR_line_MHz": 3.99}, "Ge2": {"Vzz_1e21_V_per_m2": 10.7, "asymmetry": 0.04, "isotope": "73Ge", "quadrupole_coupling_size_MHz": 50.9, "highest_NQR_line_MHz": 8.48}, "Ge3": {"Vzz_1e21_V_per_m2": 9.95, "asymmetry": 0.25, "isotope": "73Ge", "quadrupole_coupling_size_MHz": 47.2, "highest_NQR_line_MHz": 7.82}, "Ge4": {"Vzz_1e21_V_per_m2": -5.22, "asymmetry": 0.04, "isotope": "73Ge", "quadrupole_coupling_size_MHz": 24.7, "highest_NQR_line_MHz": 4.12}}}, "ground_state": {"method": "r²SCAN", "program": "dft", "energy_above_hull_meV_per_atom": 1, "magnetic_order": "none"}, "notes_on_the_results": {"notes": ["At Ir, a coarser mesh of k-points changes the gradient by 10%.", "By Löwdin's projections in the DFT code, Ir's d orbitals hold 8.08 electrons, and dxy + dx²−y² − (dxz + dyz)/2 − dz² is +0.03, with z along the axis of Vzz. These counts move charge from anions to cations, so they compare only between sites with like neighbours, and to about 0.03 electron. A positive imbalance makes Vzz more positive, but uneven p orbitals, which aren't counted, often outweigh it.", "The gradient at Ir is less sure than the known error says.", "At La1, La2, Rh, Ge1, Ge2, Ge3 and Ge4, a coarser mesh of k-points may change the gradient by up to a quarter, or by 0.04 × 10²¹ V/m² where it is small.", "Where the asymmetry is near 1, Vzz's sign and axis say little."]}, "run_times": {"this_property": ["r²SCAN single point with electric field gradients (8 atoms, 2,560 k-points): 2.7 min on 4 vCPUs (Intel Xeon).", "r²SCAN single point with electric field gradients on a coarser k-mesh as a check (8 atoms, 1,188 k-points): 70 s on 4 vCPUs (Intel Xeon).", "r²SCAN single point (8 atoms, 512 k-points): 54 s on 4 vCPUs (AMD EPYC).", "Together these used 19 vCPU-minutes."]}}